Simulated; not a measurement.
{"series": "CCHCH2CHCCH2CH2CO*, on the clean faces of conductors", "what_changes": "the face", "about": "These values are gathered from the members' own records, and the series may have further members that aren't given here. A pair of members is compared in the methods that have both. The methods disagree on it if two put it in opposite orders, each by more than any stated margin, and it's otherwise too close to tell if one is within that margin. Signs are counted likewise. A percentage is null where the mean size is within the margin. Agreement between methods doesn't show that they're right.", "quantities": [{"quantity": "the energy of 8 CH4(g) + H2O(g) → CCHCH2CHCCH2CH2CO* + 13 H2(g), in eV", "methods_and_checks": ["Plane-wave PAW DFT. rev-vdW-DF2 made the structures and vibrations, from starts that learned potentials proposed, and r²SCAN+rVV10, optB88-vdW and RPBE are single points on those structures. optB88-vdW is close kin to rev-vdW-DF2, so their agreement shows little, and RPBE has no dispersion, so it binds large fragments too weakly. A star marks what is adsorbed. Each fragment is alone in its cell on a clean face, where a film that grows is crowded and rough. Energies are electronic, with no zero-point energy unless they say so. Against 9 binding energies of H, O and small molecules on Ru, Rh and Ir, derived from measurements, the mean absolute error was 0.33 eV (29% of the mean size) in rev-vdW-DF2, 0.49 (43%) in r²SCAN+rVV10, 0.33 (29%) in optB88-vdW and 0.29 (25%) in RPBE. In rev-vdW-DF2, all of them were too strong. RPBE's error is mostly that of NH₃ and two alkanes, which it binds too weakly or not at all. In rev-vdW-DF2, 7 differences between them of over 0.2 eV (0.61 on average) were 25% off, and 100% had the right sign. So rev-vdW-DF2 missed our pass mark (0.2 eV and 25%, with differences under 50% off and 85% right in sign). Trends between faces are barely tested. No measured case had a halogen, a precursor or a large ligand, or was on Mo or a compound."], "members": [{"member": "Ir(111)", "rev-vdW-DF2": 6.22, "r²SCAN+rVV10": 6.81, "optB88-vdW": 6.36, "RPBE": 9.56}, {"member": "Pt(111)", "rev-vdW-DF2": 6.96, "r²SCAN+rVV10": 7.47, "optB88-vdW": 7.05, "RPBE": 10.21}], "agreement": {"margin": 0.05, "all methods but RPBE": {"on_each_member's_sign": {"agree": 2, "disagree": 0}, "on_each_pair's_order": {"agree": 1, "disagree": 0}}, "all methods": {"on_each_member's_sign": {"agree": 2, "disagree": 0}, "on_each_pair's_order": {"agree": 1, "disagree": 0}}, "r²SCAN+rVV10 against rev-vdW-DF2": {"on_each_member's_sign": {"agree": 2, "disagree": 0}, "on_each_pair's_order": {"agree": 1, "disagree": 0}, "mean_difference": 0.55, "mean_absolute_difference_as_percent_of_the_mean_size": 8.3, "mean_absolute_difference_in_changes_between_members_as_percent_of_their_mean_size": 10.8}, "optB88-vdW against rev-vdW-DF2": {"on_each_member's_sign": {"agree": 2, "disagree": 0}, "on_each_pair's_order": {"agree": 1, "disagree": 0}, "mean_difference": 0.115, "mean_absolute_difference_as_percent_of_the_mean_size": 1.7, "mean_absolute_difference_in_changes_between_members_as_percent_of_their_mean_size": 6.8}, "RPBE against rev-vdW-DF2": {"on_each_member's_sign": {"agree": 2, "disagree": 0}, "on_each_pair's_order": {"agree": 1, "disagree": 0}, "mean_difference": 3.3, "mean_absolute_difference_as_percent_of_the_mean_size": 50.0, "mean_absolute_difference_in_changes_between_members_as_percent_of_their_mean_size": 12.2}}}]}